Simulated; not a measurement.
{"title": "On fluorinated rutile SnO₂(110), with 9.3 F per nm², one Sn atom takes 2 HCOO in exchange for the surface's halide", "sort": "ligand exchange", "process": "A model of a step in thermal atomic layer etching. Materials and reagents are varied systematically, so this pair needn't be a known or workable etch.", "surface": "fluorinated rutile SnO₂(110), with 9.3 F per nm². The reacting atom is one of the top Sn atoms, chosen for its bonds to F. It starts with 5 O and 1 F as neighbours, of which 1 F is terminal.", "notation": "Each energy is that of its equation's right side less the left, so it's negative where energy is released. What isn't in square brackets is a gas.", "series": [{"series": "On fluorides and fluorinated surfaces, a metal atom takes 2 HCOO in exchange for the surface's halide", "what_changes": "the surface", "here": "fluorinated rutile SnO₂(110), with 9.3 F per nm²"}, {"series": "On fluorinated rutile SnO₂(110), with 9.3 F per nm², one Sn atom takes 2 of an anionic ligand in exchange for the surface's halide", "what_changes": "the ligand", "here": "HCOO"}, {"series": "On fluorinated rutile SnO₂(110), with 9.3 F per nm², one Sn atom takes one HCOO after another", "what_changes": "their number", "here": 2}], "method": {"slab": "The slab was cut from the bulk crystal, with 4 trilayers, of which the lowest 2 are held. Some of the top layer's O were each exchanged for two F, at places that were sought with the learned potential PET-MAD and ranked in r²SCAN+rVV10. Its back has the same ending, which is held too. For this record DFT relaxed all but the 78 held atoms of the slab's 156 (Sn₄₈O₈₄F₂₄), in a periodic cell of 11.71 by 11.71 Å at 70° (1.29 nm²) that is 35 Å high.", "dft": "Plane-wave PAW DFT in our DFT code, with a cutoff of 570 eV (around which the plane waves fade out), the Γ point alone, Gaussian smearing of 0.02 eV and a dipole correction. Each gas is one molecule in a box, at the same cutoff. Structures were converged on r²SCAN+rVV10's own forces, to 0.03 eV/Å unless a doubt says otherwise, by our optimiser, in which a learned potential only chooses the next point. Each energy is then a single point with a search for lower electronic states, magnetic ones included. The values in HSE06-D3(BJ), rev-vdW-DF2, RPBE and ωB97M-V are such single points on r²SCAN+rVV10's structures, and not those methods' own minima or saddles. RPBE has no dispersion term, so can put a state that dispersion binds, as it does a large adsorbed molecule, far too high.", "search": "Each changed surface was searched with the potential PET-MAD-S 1.6, learned from r²SCAN without spin, with D3(BJ) added, in 144 to 768 relaxations from random starts, short hot dynamics, ligands placed anew and hops of anions. Only forms in which every ligand is whole and bonded to the reacting atom, and no other metal atom has moved by over 1.6 Å, were counted. Those counts include a deeper search, from new starts and with more moves of anions, for the surface with 2 HCOO on its Sn atom and 2 F fewer and the surface without its Sn atom and 4 F. For the surface with 2 HCOO on its Sn atom and 2 F fewer, DFT also relaxed a form that was found from another start. The vacancy was also searched without the limit on moves, which gained 0.1 eV at most. More starts were then made from these states' forms and their relatives' (with other ligands, or more or fewer, on this slab or a like one), and most were first relaxed and ranked with a second learned potential. Such a start led DFT to the given form of [the surface with 2 HCOO on its Sn atom and 2 F fewer]. This record's counts and times leave out that ranking, and the starts that weren't kept. Molecules' shapes and spins were searched with the learned potential OrbMol-v2. DFT relaxed the lowest one or few of each, and its own lowest is given. A lower form may exist."}, "known_errors": ["This sort missed our check against the temperatures at which chlorosilanes and TiCl₄ begin to etch fluoride powders, which tests only an order. Over 17 cases, the energy of an atom's whole removal from one flat face in r²SCAN+rVV10 put 28 of 38 like pairs (74%) in the measured order, where the mark was 75% and chance gives 50%. Those cases rest on seven slabs, and no other ligand or sort of surface was tested.", "A search with twice the effort and another seed led DFT to a form of one of the changed surfaces over 0.1 eV lower in 11 of 46 repeated cases (by up to 1.33 eV). Those repeats were made without any deeper search. On halides, slabs with 1.5 to 2.1 times the atoms changed 12 cases' energies by 0.076 eV on average (2.1% of their mean size), and by at most 0.22. VASP, on the same structures and where it found the same total moments, changed 26 cases' energies by 0.035 eV on average (1.3% of their mean size), and by at most 0.18. A finer k-mesh changed 24 cases' energies by 0.007 eV on average (0.2% of their mean size), and by at most 0.08.", "With two or more ligands on the atom, one search alone can miss a far lower form. ", "Molecules and crystals passed our check of the changes between like cases, against measured or tabulated enthalpies, which include the vibrations that these energies lack. r²SCAN+rVV10's mean errors, with their shares of the enthalpies' mean size, were 0.17 eV (5%) for 19 sublimations of halides, 0.10 eV (9%) for 13 gaseous dimers and adducts, 0.31 eV (33%) for 9 gas reactions that each exchange two to four F for Cl (half of it from InF₃ alone) and 0.33 eV (35%) for 4 reactions that form gaseous acetylacetonates. In the first two groups its values mostly lie above the enthalpies. On r²SCAN+rVV10's structures the four shares were 4, 8, 50 and 52% in HSE06-D3(BJ); 11, 10, 39 and 46% in rev-vdW-DF2; 43, 42, 41 and 53% in RPBE; 4, 5, 35 and 24% in ωB97M-V.", "Energies are electronic ones, extrapolated to no smearing, with no zero-point, thermal or entropy terms and no spin–orbit coupling. They hold for this slab and coverage, and the slab's size wasn't varied for this case.", "These are differences between minima. No barrier was calculated, nor any decomposition of the ligands, and each gas is the one written molecule, though some would condense or form larger ones."], "doubts": ["Binding on this face changes with the number of layers. On the bare slab, split water is bound about 0.1 eV (6%) more weakly than with five or six."], "values": [{"quantity": "energy to take up the last ligand from its acid", "definition": "[the surface with 1 HCOO on its Sn atom and 1 F fewer] + HCOOH → [the surface with 2 HCOO on its Sn atom and 2 F fewer] + HF", "eV": {"r²SCAN+rVV10": 0.49, "HSE06-D3(BJ)": 0.41, "rev-vdW-DF2": 0.44, "RPBE": 0.44, "ωB97M-V": 0.5}, "agreement": "The 4 methods with dispersion agree on the sign, and span 0.09 eV, or 18% of r²SCAN+rVV10's value. RPBE, without dispersion, has the same sign as r²SCAN+rVV10."}, {"quantity": "energy for the atom to leave with its ligands", "definition": "[the surface with 2 HCOO on its Sn atom and 2 F fewer] → [the surface without its Sn atom and 4 F] + SnF₂(HCOO)₂", "eV": {"r²SCAN+rVV10": 4.79, "HSE06-D3(BJ)": 4.72, "rev-vdW-DF2": 3.69, "RPBE": 1.55, "ωB97M-V": 4.92}, "agreement": "The 4 methods with dispersion agree on the sign, and span 1.23 eV, or 26% of r²SCAN+rVV10's value. RPBE, without dispersion, has the same sign as r²SCAN+rVV10."}, {"quantity": "energy for the atom to leave as its plain halide", "definition": "[the starting surface] → [the surface without its Sn atom and 4 F] + SnF₄", "eV": {"r²SCAN+rVV10": 5.96, "HSE06-D3(BJ)": 5.73, "rev-vdW-DF2": 4.69, "RPBE": 2.67, "ωB97M-V": 5.98}, "agreement": "The 4 methods with dispersion agree on the sign, and span 1.29 eV, or 22% of r²SCAN+rVV10's value. RPBE, without dispersion, has the same sign as r²SCAN+rVV10."}, {"quantity": "energy of the whole removal from this site", "definition": "[the starting surface] + 2 HCOOH → [the surface without its Sn atom and 4 F] + SnF₂(HCOO)₂ + 2 HF", "eV": {"r²SCAN+rVV10": 5.38, "HSE06-D3(BJ)": 5.29, "rev-vdW-DF2": 4.24, "RPBE": 2.56, "ωB97M-V": 5.5}, "agreement": "The 4 methods with dispersion agree on the sign, and span 1.26 eV, or 23% of r²SCAN+rVV10's value. RPBE, without dispersion, has the same sign as r²SCAN+rVV10."}], "notes": ["In the search for the surface with 1 HCOO on its Sn atom and 1 F fewer, the learned potential met a form 1.48 eV below its own lowest, in which a ligand broke up or bonded to another atom than a metal's, and which DFT didn't calculate. That form was passed over, so the state may be metastable.", "In the search for the surface with 2 HCOO on its Sn atom and 2 F fewer, the learned potential met a form 3.19 eV below the given one, in which a ligand broke up or bonded to another atom than a metal's, and which DFT didn't calculate (DFT met a form 0.20 eV lower in which a ligand was no longer bonded to the reacting atom). That form was passed over, so the state may be metastable.", "With 2 HCOO, 2 of the surface's own O have changed site. That state's energy includes this, on which the methods can differ much."], "states": {"about": "All of these are r²SCAN+rVV10's, unless a key names another method. An atom's number is its place in the cell, and a bonded neighbour is any atom within about 1.3 times the sum of the covalent radii. A slab's gap and edges are those of the whole thin slab at its k-points, surface states and underside included, so they aren't the material's own. Where a molecule has no bound empty level, its LUMO is a state of its box. The dipole is the whole cell's, and is positive where its positive end is on top. Numbers differ from state to state. Positions are those of the reacting atom, its ligands and their bonded neighbours, or of the atoms around a vacancy, with the vacuum along +z.", "each": [{"state": "the starting surface", "formula": "Sn₄₈O₈₄F₂₄", "bonded_neighbours_Å": {"Sn139": "F151 1.90, O109 2.09, O123 2.09, O131 2.09, O127 2.09, O121 2.09"}, "bonds_that_tie_it_to_the_surface_Å": {"Sn139": [2.09, 2.09, 2.09, 2.09, 2.09]}, "bader_charges_e": {"Sn139": 2.65}, "gap_eV": {"r²SCAN+rVV10": 2.17, "HSE06-D3(BJ)": 3.29}, "band_edges_from_the_vacuum_eV": {"r²SCAN+rVV10": {"highest_filled": -9.93, "lowest_empty": -7.76}, "HSE06-D3(BJ)": {"highest_filled": -10.93, "lowest_empty": -7.64}}, "dipole_e_Å": -0.01, "positions_Å": "O109 7.16 0.92 16.07; O121 9.24 0.74 18.04; O123 6.62 -1.09 18.04; O127 5.08 1.10 18.04; O131 7.70 2.94 18.04; Sn139 7.16 0.92 18.15; F151 7.16 0.92 20.05"}, {"state": "the surface with 1 HCOO on its Sn atom and 1 F fewer", "formula": "Sn₄₈CHO₈₆F₂₃", "other_starts_relaxed_by_dft_lie_higher_by_eV": [0.0, 0.04, 0.38], "bonded_neighbours_Å": {"Sn139": "O121 2.11, O123 2.11, O127 2.11, O131 2.11, O109 2.19, O156 2.22, O158 2.24, C157 2.58"}, "bonds_that_tie_it_to_the_surface_Å": {"Sn139": [2.11, 2.11, 2.11, 2.11, 2.19]}, "ligands'_bonds_to_metal_atoms_Å": ["HCOO: O156–Sn139 2.22, O158–Sn139 2.24"], "rise_from_its_starting_place_Å": 0.16, "bader_charges_e": {"Sn139": 2.58, "O156": -1.21, "O158": -1.21, "sum over the ligands": -0.59}, "gap_eV": {"r²SCAN+rVV10": 1.86, "HSE06-D3(BJ)": 2.89}, "dipole_e_Å": 0.54}, {"state": "the surface with 2 HCOO on its Sn atom and 2 F fewer", "formula": "Sn₄₈C₂H₂O₈₈F₂₂", "other_starts_relaxed_by_dft_lie_higher_by_eV": [0.11, 0.24], "bonded_neighbours_Å": {"Sn139": "F149 1.90, O123 2.05, O127 2.10, O131 2.10, O161 2.11, O155 2.11"}, "bonds_that_tie_it_to_the_surface_Å": {"Sn139": [2.05, 2.1, 2.1]}, "ligands'_bonds_to_metal_atoms_Å": ["HCOO: O155–Sn139 2.11, O157–Sn144 2.09", "HCOO: O159–Sn140 2.09, O161–Sn139 2.11"], "rise_from_its_starting_place_Å": 1.41, "bader_charges_e": {"Sn139": 2.65, "O155": -1.24, "O157": -1.25, "O159": -1.25, "O161": -1.24, "sum over the ligands": -1.26}, "gap_eV": {"r²SCAN+rVV10": 1.87, "HSE06-D3(BJ)": 2.93}, "band_edges_from_the_vacuum_eV": {"r²SCAN+rVV10": {"highest_filled": -7.67, "lowest_empty": -5.81}, "HSE06-D3(BJ)": {"highest_filled": -8.56, "lowest_empty": -5.64}}, "dipole_e_Å": 1.39, "positions_Å": "O123 5.35 3.51 19.30; O127 5.06 1.11 18.23; O131 7.70 2.96 18.23; Sn139 6.51 1.85 19.56; Sn140 4.50 -0.83 18.09; Sn144 9.72 2.82 18.08; F149 7.59 0.31 19.82; O155 7.66 2.77 21.08; C156 8.91 2.88 21.11; O157 9.74 2.71 20.17; H158 9.34 3.15 22.07; O159 4.60 -0.89 20.18; C160 4.73 -0.05 21.11; O161 5.26 1.09 21.08; H162 4.32 -0.36 22.08"}, {"state": "HCOOH", "formula": "CH₂O₂", "bonded_neighbours_Å": {"H1": "O2 0.97"}, "bader_charges_e": {"H1": 0.59, "O4": -1.21}}, {"state": "HF", "formula": "HF", "bonded_neighbours_Å": {"H1": "F2 0.92"}, "bader_charges_e": {"H1": 0.72, "F2": -0.72}}, {"state": "the surface without its Sn atom and 4 F", "formula": "Sn₄₇O₈₄F₂₀", "other_starts_relaxed_by_dft_lie_higher_by_eV": [0.21, 0.46], "bonded_neighbours_Å": {"O109": "Sn85 1.97, Sn90 1.98", "O121": "Sn135 1.94, Sn143 1.95", "O131": "Sn136 1.94, Sn143 1.95", "O123": "Sn139 1.95, Sn133 1.95", "O127": "Sn139 1.95, Sn134 1.95", "Sn139": "O123 1.95, O127 1.95, O110 2.01, O126 2.16, O129 2.16", "Sn143": "O131 1.95, O121 1.95, O111 2.01, O122 2.11, O132 2.11", "Sn133": "O123 1.95, O128 2.04, O117 2.05, O115 2.06, F144 2.09, F149 2.15"}, "gap_eV": {"r²SCAN+rVV10": 1.68, "HSE06-D3(BJ)": 2.74}, "dipole_e_Å": 1.01, "positions_Å": "O109 7.17 0.92 16.01; O121 9.44 0.78 18.42; O123 6.51 -1.29 18.44; O127 4.86 1.07 18.44; O131 7.81 3.11 18.42; Sn133 7.75 -2.73 18.02; Sn139 4.66 -0.83 18.03; Sn143 9.67 2.67 18.02"}, {"state": "SnF₂(HCOO)₂", "formula": "SnC₂H₂O₄F₂", "bonded_neighbours_Å": {"Sn1": "F2 1.90, F3 1.90, O8 2.13, O6 2.13, O10 2.21, O4 2.21, C9 2.51, C5 2.51"}, "bader_charges_e": {"Sn1": 2.62, "F2": -0.71, "F3": -0.71, "O4": -1.21, "O6": -1.2, "O8": -1.2, "O10": -1.2}, "homo_lumo_gap_eV": {"r²SCAN+rVV10": 6.1, "HSE06-D3(BJ)": 7.31}, "positions_Å": "Sn1 8.06 7.59 9.03; F2 6.46 6.56 9.08; F3 9.37 6.21 9.03; O4 6.95 9.37 8.34; C5 7.39 9.14 7.18; O6 8.15 8.14 6.98; H7 7.12 9.79 6.35; O8 8.11 8.21 11.07; C9 9.08 9.00 10.84; O10 9.55 9.08 9.67; H11 9.50 9.59 11.65"}, {"state": "SnF₄", "formula": "SnF₄", "bonded_neighbours_Å": {"Sn1": "F5 1.88, F4 1.88, F2 1.88, F3 1.88"}, "bader_charges_e": {"Sn1": 2.72, "F5": -0.68}}]}, "run_times": ["r²SCAN+rVV10 relaxation in our DFT code, with the learned potential PET-MAD choosing the steps, 15 runs (151 to 162 atoms): 72 to 733 s each on 16 vCPUs (AMD EPYC, AMD EPYC 9755, Intel Xeon).", "r²SCAN+rVV10 single point in our DFT code, with a search for lower electronic states, 15 runs (151 to 162 atoms): 98 to 562 s each on 16 vCPUs (AMD EPYC, AMD EPYC 9755, Intel Xeon, Intel Xeon 6975P-C).", "search for low forms with the learned potential PET-MAD and D3(BJ), 7 runs (151 to 162 atoms): 1,681 to 5,797 s each on 16 vCPUs (AMD EPYC, Intel Xeon).", "search for low forms with the learned potential PET-MAD and D3(BJ) (156 atoms): 2,001 s on 32 vCPUs (Intel Xeon).", "rev-vdW-DF2 single point in our DFT code, with a search for lower electronic states, 5 runs (151 to 162 atoms): 67 to 325 s each on 16 vCPUs (AMD EPYC, AMD EPYC 9755, Intel Xeon).", "RPBE single point in our DFT code, with a search for lower electronic states, 5 runs (151 to 162 atoms): 55 to 187 s each on 16 vCPUs (AMD EPYC, AMD EPYC 9755, Intel Xeon).", "HSE06-D3(BJ) single point in our DFT code, with a search for lower electronic states (156 atoms): 15 s on one H200.", "ωB97M-V single point in our DFT code, with a search for lower electronic states (156 atoms): 35 s on one H200.", "HSE06-D3(BJ) single point in our DFT code, with a search for lower electronic states, 3 runs (151 to 159 atoms): 687 to 964 s each on 16 vCPUs (AMD EPYC, Intel Xeon).", "ωB97M-V single point in our DFT code, with a search for lower electronic states, 3 runs (151 to 159 atoms): 1,204 to 1,850 s each on 16 vCPUs (AMD EPYC, Intel Xeon).", "HSE06-D3(BJ) single point in our DFT code, with a search for lower electronic states (162 atoms): 21 s on one H100.", "ωB97M-V single point in our DFT code, with a search for lower electronic states (162 atoms): 49 s on one H100.", "search for a molecule's low forms with the learned potential OrbMol-v2, 4 runs (2 to 11 atoms): 11 to 26 s each on 8 vCPUs (AMD EPYC).", "r²SCAN+rVV10 relaxation of a molecule in our DFT code, with the learned potential OrbMol-v2 choosing the steps, 4 runs (2 to 11 atoms): 12 to 48 s each on 16 vCPUs (AMD EPYC, Intel Xeon).", "r²SCAN+rVV10 single point of a molecule in our DFT code, with a search for lower electronic states, 4 runs (2 to 11 atoms): 32 to 96 s each on 8 vCPUs (AMD EPYC).", "rev-vdW-DF2 single point of a molecule in our DFT code, with a search for lower electronic states, 4 runs (2 to 11 atoms): 18 to 38 s each on 8 vCPUs (AMD EPYC).", "RPBE single point of a molecule in our DFT code, with a search for lower electronic states, 4 runs (2 to 11 atoms): 9 to 48 s each on 8 vCPUs (AMD EPYC).", "HSE06-D3(BJ) single point of a molecule in our DFT code, with a search for lower electronic states, 2 runs (2 to 5 atoms): 19 to 28 s each on 8 vCPUs (AMD EPYC).", "ωB97M-V single point of a molecule in our DFT code, with a search for lower electronic states, 2 runs (2 to 5 atoms): 66 to 72 s each on 8 vCPUs (AMD EPYC).", "HSE06-D3(BJ) single point of a molecule in our DFT code, with a search for lower electronic states (11 atoms): 70 s on 16 vCPUs (Intel Xeon).", "ωB97M-V single point of a molecule in our DFT code, with a search for lower electronic states (11 atoms): 84 s on 16 vCPUs (AMD EPYC).", "HSE06-D3(BJ) single point of a molecule in our DFT code, with a search for lower electronic states (5 atoms): 10 s on one H200.", "ωB97M-V single point of a molecule in our DFT code, with a search for lower electronic states (5 atoms): 13 s on one H200."]}